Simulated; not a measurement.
{"formula": "AgZnAlF6", "space_group": "P-31c", "property": "point defect", "of": {"defect": "Zn on Ag's site"}, "method": {"name": "HSE06 supercell at one k-point, with the atoms held where r²SCAN left them after a search in PBEsol, and corrected for its size", "program": "VASP 6.6.1, with our DFT code for the band gap and the permittivities, and pydefect 0.10.1 for the correction"}, "notes": ["Charges from +1 to −1 were calculated, in a supercell of 72 atoms whose images lie 10.2 Å apart. There, at one mean-value k-point, away from Γ, VASP relaxed ten defect structures with PBEsol, and then, with r²SCAN, the best at each charge that the defect held. A relaxation stops, often at its first step in the second functional, once it is predicted to gain under 4 meV more in the first or 8 meV in the second, and that gain is counted. One that runs out of steps may have up to 50 meV left. The size correction (after Kumagai and Oba) uses a static permittivity of 5.9 to 6.0 by axis.", "Only the nearest neighbours are listed, so longer bonds may be left out.", "The remaining notes are on the crystal's structure and ground state.", "r²SCAN puts Cu's and Ag's filled d levels too high, so such a compound's gap is typically 1 to 2 eV too narrow, and can close."], "caution": "Some of these results are doubtful; see the notes after them.", "values": {"host_band_gap_eV": 4.65, "stable_charges": [1, 0, -1], "transition_levels": [{"charges": "+1/0", "above_valence_band_eV": 3.79, "below_conduction_band_eV": 0.85}, {"charges": "0/-1", "above_valence_band_eV": 4.5, "below_conduction_band_eV": 0.15}]}, "structure": {"cell": {"a": 5.159, "c": 10.248}, "sites": [["Ag", "2b", 0, 0, 0], ["Zn", "2c", "1/3", "2/3", 0.25], ["Al", "2d", "2/3", "1/3", 0.25], ["F", "12i", 0.0313, 0.3894, 0.6501]], "relaxed_in": "r²SCAN", "starting_structure": "a calculated one from the Alexandria database"}, "ground_state": {"method": "r²SCAN", "program": "our DFT code", "energy_above_hull_meV_per_atom": 32, "magnetic_order": "none"}, "notes_on_the_results": {"notes": ["VASP then ran HSE06 on three of the defect's structures and on the perfect cell, with the atoms held. Those are the states that were stable in r²SCAN or might become so, and the hybrid hasn't tested any other charge. The valence-band top is the perfect cell's highest level, moved by r²SCAN's step from its k-point to the true top, and the gap of 4.6 eV is HSE06's by our DFT code.", "As the Fermi level rises through the gap, the defect's charge goes from +1 to 0, then −1. (+1/0) lies 3.79 eV above the valence-band top and 0.85 eV below the conduction-band bottom. (0/−1) lies 4.50 eV above the valence-band top and 0.15 eV below the conduction-band bottom.", "Counting from the valence-band top, the study from r²SCAN's energies, in the same gap, has (+1/0) at 3.64 eV; (0/−1) at 4.25 eV.", "At a charge of +1, it has 6 F at 2.18 Å, where Ag had 6 F at 2.47 Å. At a charge of 0, with one unpaired electron and 69% of the atoms' spin on one Zn, it has 6 F at 2.42 Å, where Ag had 6 F at 2.47 Å. At a charge of −1, it has 6 F at 2.54 Å, where Ag had 6 F at 2.47 Å.", "HSE06 often makes so wide a gap too narrow, by a few tenths of an eV or, in the widest, by over 2 eV, so levels may lie further from one edge or both than is given, and one just inside the true gap may be missed."], "on_the_method": {"known_error": "This sort of defect wasn't checked systematically, but donors' levels deeper than 0.1 eV were 0.3 eV from measured ones on average, and anion vacancies' 0.5 eV."}}, "run_times": {"this_property": ["Our DFT code, r²SCAN single point, 2 runs (18 atoms): 7 s (48 k-points) and 13 s (196 k-points) on 4 vCPUs (AMD EPYC).", "Our DFT code, HSE06 single point with band energies (18 atoms, 32 k-points, bands at 2 k-points): 34 s on 16 vCPUs (Intel Xeon).", "Our DFT code, r²SCAN single point with band energies (18 atoms, 108 k-points, bands at 4 k-points): 12 s on 4 vCPUs (AMD EPYC).", "Our DFT code, r²SCAN DFPT Γ-point phonons, permittivity and Born charges with their ground state (18 atoms, 48 k-points, further k-points of its own for the field's response): 45 s on 16 vCPUs (AMD EPYC).", "pydefect, finite-size charge corrections, 11 runs: 2 to 3 s each on 4 vCPUs (AMD EPYC), summing to 27 s.", "Its runs, timed or not, include those on the perfect crystal, and the semilocal search for the defect's structures."]}}